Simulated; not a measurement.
{"formula": "ZnFe2AsO4", "space_group": "C2/c", "property": "electric field gradients and quadrupole couplings", "method": {"name": "r²SCAN+U (U = 2.5 eV on Fe)", "program": "dft", "known_error": "In our tests on 74 crystals, none a known magnet or with a U, 83 quadrupole couplings lay typically 10% from the measured ones, but small ones can be far off, and in four salts with nearly degenerate d orbitals Fe's Mössbauer splittings were mostly 1.6 to 3 times too large."}, "notes": ["The gradients are for atoms at rest. Vzz is the tensor's principal value of largest size. A coupling is the size of eQVzz/h, for the isotope's tabulated quadrupole moment Q (Stone, IAEA, INDC(NDS)-0833, 2021). A site's number counts its element's sites in the structure's order.", "The gradients are those of the magnetic state, whose order, uneven filling of the orbitals or slight distortion can give a site a gradient or an asymmetry that the structure's symmetry forbids. Where it makes a site's atoms differ, the largest is given. An NQR line leaves out the hyperfine field of that order, which would split it.", "The remaining notes are on the crystal's structure and ground state.", "r²SCAN+U can choose the wrong magnetic order, or give one to a crystal that really has none."], "caution": "Some of these results are doubtful; see the notes after them.", "values": {"sites": {"Zn": {"Vzz_1e21_V_per_m2": -16.3, "asymmetry": 0.36, "isotope": "67Zn", "quadrupole_coupling_size_MHz": 48.0, "highest_NQR_line_MHz": 14.0}, "Fe1": {"Vzz_1e21_V_per_m2": 11.2, "asymmetry": 0.59}, "Fe2": {"Vzz_1e21_V_per_m2": 11.4, "asymmetry": 0.49}, "As": {"Vzz_1e21_V_per_m2": -33.4, "asymmetry": 0.03, "Vzz_axis": "at 88° to its shortest bond (to O)", "isotope": "75As", "quadrupole_coupling_size_MHz": 251, "highest_NQR_line_MHz": 126}, "O1": {"Vzz_1e21_V_per_m2": -4.61, "asymmetry": 0.74, "isotope": "17O", "quadrupole_coupling_size_MHz": 2.85, "highest_NQR_line_MHz": 0.787}, "O2": {"Vzz_1e21_V_per_m2": -3.86, "asymmetry": 0.83, "isotope": "17O", "quadrupole_coupling_size_MHz": 2.39, "highest_NQR_line_MHz": 0.651}}}, "structure": {"cell": {"a": 8.194, "b": 8.766, "c": 6.037, "beta": 122.92}, "sites": [["Zn", "4c", 0.25, 0.25, 0], ["Fe", "4a", 0, 0, 0], ["Fe", "4d", 0.25, 0.25, 0.5], ["As", "4b", 0, 0.5, 0], ["O", "8f", 0.0366, 0.2588, 0.0343], ["O", "8f", 0.2067, 0.0224, 0.3865]], "relaxed_in": "r²SCAN+U (U = 2.5 eV on Fe)", "starting_structure": "a calculated one from the Alexandria database"}, "ground_state": {"method": "r²SCAN+U", "program": "dft", "energy_above_hull_meV_per_atom": 389, "magnetic_order": "antiferromagnetic"}, "notes_on_the_results": {"notes": ["Among the atoms of As, Vzz lies along 2 different directions.", "By Löwdin's projections, As's p orbital along the axis of Vzz holds 1.14 electrons, and the two across it 0.64 each on average. These counts move charge from anions to cations, so they compare only between sites with like neighbours, and to about 0.03 electron. In our tests such counts followed large changes of a gradient, but not always those of about 10%.", "At Zn, Fe1, Fe2, O1 and O2, a coarser mesh of k-points may change the gradient by up to a quarter, or by 0.04 × 10²¹ V/m² where it is small.", "Where the asymmetry is near 1, Vzz's sign and axis say little.", "The remaining notes are on the crystal's structure and ground state.", "The electrons with a U may settle in several states, and this is the lowest that a search found in this cell.", "The crystal comes out as a metal with its U, which suits insulators: a U favours moments, and an order of charges or orbitals that would open a gap can be missed."]}, "run_times": {"this_property": ["r²SCAN+U single point with electric field gradients, 2 runs (16 atoms, spin-polarised): 1.8 min (480 k-points) and 3.7 min (1,089 k-points) on 16 vCPUs (AMD EPYC).", "r²SCAN+U single point (16 atoms, 480 k-points, spin-polarised): 1.7 min on 16 vCPUs (AMD EPYC).", "Together these used 1.9 vCPU-hours."]}}